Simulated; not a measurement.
{"formula": "Nb3Au", "space_group": "Cmmm", "property": "Mössbauer parameters", "of": {"nucleus": "197Au"}, "method": {"name": "r²SCAN", "program": "dft", "known_error": "Those of linear gold(I) were 11 to 38% too small, and those of square-planar gold(III) up to 1.9 mm/s off, most of all where the measured one is near zero."}, "notes": ["Spin–orbit coupling is left out, which can move the gradients at and beside Au. In our tests it moved some heavy elements' by next to nothing, and Bi's in Bi₂Se₃ by over half.", "The line was fitted to shifts from −1.47 to +2.45 mm/s, so one outside that range may be further off."], "values": {"sites": {"Au": {"isomer_shift_mm_per_s": null, "quadrupole_splitting_mm_per_s": -1.91, "Vzz_1e21_V_per_m2": -16.6, "asymmetry": 0.74, "Vzz_axis": "along c"}}}, "structure": {"cell": {"a": 3.468, "b": 4.384, "c": 9.318}, "sites": [["Nb", "2a", 0, 0, 0], ["Nb", "4l", 0, 0.5, 0.2518], ["Au", "2d", 0, 0, 0.5]], "relaxed_in": "r²SCAN", "starting_structure": "a calculated one from the Alexandria database"}, "ground_state": {"method": "r²SCAN", "program": "dft", "energy_above_hull_meV_per_atom": 26, "magnetic_order": "none"}, "notes_on_the_results": {"notes": ["The parameters are for atoms at rest. Velocities are for the γ ray of 77.3 keV. The splitting has the sign of eQVzz, for the ground level's tabulated quadrupole moment Q of +547 mb (Stone, IAEA, INDC(NDS)-0833, 2021).", "At Au the isomer shift comes out as +2.95 mm/s.", "By Löwdin's projections in the DFT code, Au's d orbitals hold 9.58 electrons, and dxy + dx²−y² − (dxz + dyz)/2 − dz² is +0.04, with z along the axis of Vzz. These counts move charge from anions to cations, so they compare only between sites with like neighbours, and to about 0.03 electron. A positive imbalance makes Vzz more positive, but uneven p orbitals, which aren't counted, often outweigh it.", "The isomer shift is against a source in Pt, from the density at the nucleus by a straight line that is fitted to the measured shifts of 12 sites. It misses those by nearly a fifth of their range, so the shift isn't given as a value.", "The remaining notes are on the crystal's structure and ground state.", "Another structure of this formula, a measured one (COD 1510254) in space group Pm-3n, lies 20 meV per atom below the crystal."]}, "run_times": {"this_property": ["r²SCAN single point with electric field gradients (4 atoms, 13,872 k-points): 3.1 min on 4 vCPUs (Intel Xeon).", "r²SCAN single point with electric field gradients on a coarser k-mesh as a check (4 atoms, 5,760 k-points): 1.8 min on 4 vCPUs (Intel Xeon).", "r²SCAN single point (4 atoms, 2,888 k-points): 40 s on 4 vCPUs (Intel Xeon).", "Together these used 22 vCPU-minutes."]}}